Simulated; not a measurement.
{"series": "XPS lines: the passivants of one O vacancy (at O214, a vacancy of O) in a stack of amorphous Al₂O₃ on amorphous InGaZnO₄, by the passivant", "what_changes": "the passivant. The atom with the hole differs too, as each member says", "about": "These values are gathered from the members' own records, and the series may have further members that aren't given here. A pair of members is compared in the methods that have both. The methods disagree on it if two put it in opposite orders, each by more than any stated margin, and it's otherwise too close to tell if one is within that margin. Signs are counted likewise. A percentage is null where the mean size is within the margin. Agreement between methods doesn't show that they're right.", "quantities": [{"quantity": "the change that the defect makes in an atom's Al 2p binding energy, in eV, with the defect in charge +6", "methods_and_checks": ["XPS binding energies by ΔSCF in VASP 6.6.1, with plane waves to 420 eV and PAW potentials, in the screened hybrid HSE06, the meta-GGA r²SCAN and the GGA PBEsol, each self-consistent. A binding energy is the total energy with one core electron taken from one atom, less the ground state's, with the atoms held. The valence electrons relax about the hole. The hole is spherical and has no spin, and the other core electrons are frozen, so there are no multiplets, spin–orbit splittings, satellites or widths. The structures were relaxed beforehand in our DFT code's HSE06. The runs have the one k-point (¼, ¼, ¼). The electron leaves the cell, and the hole's periodic images are removed by this study's own solution of Komsa and Pasquarello's model, with the layers' calculated optical permittivities. That leaves a lone hole at its nearest interface, with the thick layer on each side going on for ever, and with any layer of under 8.5 Å between them as it is. No layer has free carriers. The defect has the lowest form that a search found near its site, from starts that were built by rule or proposed by learned potentials. It's named as it was built, and its bonds show what it became. Only a few of the added and near atoms have a hole. Most near ones were picked for a bond to an added atom or for the largest change of their potential in our DFT code, so they aren't typical. Each charge has the spin that a search for lower electronic states found in our DFT code, and keeps it with the hole. Of the charges that stayed at the defect, those given are up to three that HSE06 has lowest as the Fermi level crosses the upper half of the gap of amorphous InGaZnO₄, with the one at its top, and the neutral one of a bare O vacancy. None under −4 was tried, and those over +4 only for some impurities and added protons. The defect's own images are removed by that model too, with static permittivities, and its cell is lined up with the clean stack at the far atoms. Each binding energy is calculated as a difference from the same line in a gas, and put on an absolute scale by the measured Al 2p at 79.33 eV in Al(C₅H₇O₂)₃ (as given in Schaaf, Lawrence Berkeley Laboratory preprint LBL-4176, 1975, on an old scale that is probably about 0.2 eV low). A shift uses no measured value. The valence edge of amorphous InGaZnO₄ is its bulk's, at the layer's middle in the clean stack, in each functional's own bands, and a crystal's includes spin–orbit coupling. Its distance from this cell's last filled level is our DFT code's, with r²SCAN's for PBEsol. A measurement from the Fermi level is higher by that level's height over the edge. Against measurements, this study's HSE06 values (r²SCAN's at metals) were off on average by 0.32 eV (28.4%) in 55 shifts of atoms at interfaces or defects (with the right sign in 50 of the 51 of 0.3 eV or more), 0.33 eV (12.1%) in 16 shifts between layers (with the right sign in 16 of the 16 of 0.3 eV or more) and 0.42 eV (42% of a typical shift of 1 eV) in 38 lines counted from another element's or from a metal's Fermi level. Our marks are 25% with nine right signs in ten for each of the first two groups, and 0.5 eV for the third. By those, the first misses. Without GeO₂'s values, whose miss led us to change Ge's PAW file, the first group was 0.29 eV (26.6%) off, and the first misses. 49 more measured values have no calculated one. A measured peak's assignment to a bonding is itself often inferred, and some were measured on another shell, as Ga's and Ge's 3d. As a test of the frozen core, HSE06's shifts between gas molecules were set against all-electron ΔSCF in PySCF: Al 2p was, on average over 2 shifts, 0.15 eV (12%) off. Each value is one atom's, in one small model, and atoms of one bonding differ by a few tenths of an eV in a glass. The core is frozen but for the hole."], "members": [{"member": "a vacancy of O, with 2 N in place of 2 O beside it (built at O214, O94 and O197), 0.1 Å into the amorphous Al₂O₃ from interface 2: Al177, bonded to the added N, with bonds to three O and one N", "note": "With the defect in charge +6, N272 lies 2.6 Å from the site of O197, on which it was put; 19 bonds beyond the defect's own atoms have formed or broken, so the changes include a rearrangement of the stack; the far atoms' levels scatter by up to 0.18 eV about the model of its charge (18% of a shift of 1 eV), so the correction and line-up that all its values share are less sure.", "HSE06": 2.95, "r²SCAN": 2.84}, {"member": "a vacancy of O, with S (built at O214), 0.9 Å into the amorphous InGaZnO₄ from interface 2: Al177, 3.0 Å from the defect's centre, with bonds to four O", "note": "With the defect in charge +6, the vacancy has moved or spread from the site that is named; O93 lies 2.6 Å from its own site in the clean stack; S271 lies 2.0 Å from the site of O214, on which it was put; 40 bonds beyond the defect's own atoms have formed or broken, so the changes include a rearrangement of the stack; the far atoms' levels scatter by up to 0.19 eV about the model of its charge (19% of a shift of 1 eV), so the correction and line-up that all its values share are less sure. "}]}, {"quantity": "the change that the defect makes in an atom's O 1s binding energy, in eV, with the defect in charge +6", "methods_and_checks": ["XPS binding energies by ΔSCF in VASP 6.6.1, with plane waves to 420 eV and PAW potentials, in the screened hybrid HSE06, the meta-GGA r²SCAN and the GGA PBEsol, each self-consistent. A binding energy is the total energy with one core electron taken from one atom, less the ground state's, with the atoms held. The valence electrons relax about the hole. The hole is spherical and has no spin, and the other core electrons are frozen, so there are no multiplets, spin–orbit splittings, satellites or widths. The structures were relaxed beforehand in our DFT code's HSE06. The runs have the one k-point (¼, ¼, ¼). The electron leaves the cell, and the hole's periodic images are removed by this study's own solution of Komsa and Pasquarello's model, with the layers' calculated optical permittivities. That leaves a lone hole at its nearest interface, with the thick layer on each side going on for ever, and with any layer of under 8.5 Å between them as it is. No layer has free carriers. The defect has the lowest form that a search found near its site, from starts that were built by rule or proposed by learned potentials. It's named as it was built, and its bonds show what it became. Only a few of the added and near atoms have a hole. Most near ones were picked for a bond to an added atom or for the largest change of their potential in our DFT code, so they aren't typical. Each charge has the spin that a search for lower electronic states found in our DFT code, and keeps it with the hole. Of the charges that stayed at the defect, those given are up to three that HSE06 has lowest as the Fermi level crosses the upper half of the gap of amorphous InGaZnO₄, with the one at its top, and the neutral one of a bare O vacancy. None under −4 was tried, and those over +4 only for some impurities and added protons. The defect's own images are removed by that model too, with static permittivities, and its cell is lined up with the clean stack at the far atoms. Each binding energy is calculated as a difference from the same line in a gas, and put on an absolute scale by the measured O 1s at 539.9 eV in H₂O (as given in Huang, J. Chem. Theory Comput., 20, 7990, 2024). A shift uses no measured value. The valence edge of amorphous InGaZnO₄ is its bulk's, at the layer's middle in the clean stack, in each functional's own bands, and a crystal's includes spin–orbit coupling. Its distance from this cell's last filled level is our DFT code's, with r²SCAN's for PBEsol. A measurement from the Fermi level is higher by that level's height over the edge. Against measurements, this study's HSE06 values (r²SCAN's at metals) were off on average by 0.32 eV (28.4%) in 55 shifts of atoms at interfaces or defects (with the right sign in 50 of the 51 of 0.3 eV or more), 0.33 eV (12.1%) in 16 shifts between layers (with the right sign in 16 of the 16 of 0.3 eV or more) and 0.42 eV (42% of a typical shift of 1 eV) in 38 lines counted from another element's or from a metal's Fermi level. Our marks are 25% with nine right signs in ten for each of the first two groups, and 0.5 eV for the third. By those, the first misses. Without GeO₂'s values, whose miss led us to change Ge's PAW file, the first group was 0.29 eV (26.6%) off, and the first misses. 49 more measured values have no calculated one. A measured peak's assignment to a bonding is itself often inferred, and some were measured on another shell, as Ga's and Ge's 3d. Of the shifts in the first two groups, O's 12 were 0.50 eV (32.1%) off. As a test of the frozen core, HSE06's shifts between gas molecules were set against all-electron ΔSCF in PySCF: O 1s was, on average over 15 shifts, 0.02 eV (1%) off. Each value is one atom's, in one small model, and atoms of one bonding differ by a few tenths of an eV in a glass. The core is frozen but for the hole."], "members": [{"member": "a vacancy of O, with 2 N in place of 2 O beside it (built at O214, O94 and O197), 0.1 Å into the amorphous Al₂O₃ from interface 2: O267, 3.0 Å from the defect's centre, with bonds to three Al", "note": "With the defect in charge +6, N272 lies 2.6 Å from the site of O197, on which it was put; 19 bonds beyond the defect's own atoms have formed or broken, so the changes include a rearrangement of the stack; the far atoms' levels scatter by up to 0.18 eV about the model of its charge (18% of a shift of 1 eV), so the correction and line-up that all its values share are less sure.", "HSE06": 2.63, "PBEsol": 2.41}, {"member": "a vacancy of O, with S (built at O214), 0.9 Å into the amorphous InGaZnO₄ from interface 2: O93, bonded to the added S, with bonds to one Al, one In and one S", "note": "With the defect in charge +6, the vacancy has moved or spread from the site that is named; O93 lies 2.6 Å from its own site in the clean stack; S271 lies 2.0 Å from the site of O214, on which it was put; 40 bonds beyond the defect's own atoms have formed or broken, so the changes include a rearrangement of the stack; the far atoms' levels scatter by up to 0.19 eV about the model of its charge (19% of a shift of 1 eV), so the correction and line-up that all its values share are less sure. "}]}, {"quantity": "the change that the defect makes in an atom's Al 2p binding energy, in eV, with the defect in charge +2", "methods_and_checks": ["XPS binding energies by ΔSCF in VASP 6.6.1, with plane waves to 420 eV and PAW potentials, in the screened hybrid HSE06, the meta-GGA r²SCAN and the GGA PBEsol, each self-consistent. A binding energy is the total energy with one core electron taken from one atom, less the ground state's, with the atoms held. The valence electrons relax about the hole. The hole is spherical and has no spin, and the other core electrons are frozen, so there are no multiplets, spin–orbit splittings, satellites or widths. The structures were relaxed beforehand in our DFT code's HSE06. The runs have the one k-point (¼, ¼, ¼). The electron leaves the cell, and the hole's periodic images are removed by this study's own solution of Komsa and Pasquarello's model, with the layers' calculated optical permittivities. That leaves a lone hole at its nearest interface, with the thick layer on each side going on for ever, and with any layer of under 8.5 Å between them as it is. No layer has free carriers. The defect has the lowest form that a search found near its site, from starts that were built by rule or proposed by learned potentials. It's named as it was built, and its bonds show what it became. Only a few of the added and near atoms have a hole. Most near ones were picked for a bond to an added atom or for the largest change of their potential in our DFT code, so they aren't typical. Each charge has the spin that a search for lower electronic states found in our DFT code, and keeps it with the hole. Of the charges that stayed at the defect, those given are up to three that HSE06 has lowest as the Fermi level crosses the upper half of the gap of amorphous InGaZnO₄, with the one at its top, and the neutral one of a bare O vacancy. None under −4 was tried, and those over +4 only for some impurities and added protons. The defect's own images are removed by that model too, with static permittivities, and its cell is lined up with the clean stack at the far atoms. Each binding energy is calculated as a difference from the same line in a gas, and put on an absolute scale by the measured Al 2p at 79.33 eV in Al(C₅H₇O₂)₃ (as given in Schaaf, Lawrence Berkeley Laboratory preprint LBL-4176, 1975, on an old scale that is probably about 0.2 eV low). A shift uses no measured value. The valence edge of amorphous InGaZnO₄ is its bulk's, at the layer's middle in the clean stack, in each functional's own bands, and a crystal's includes spin–orbit coupling. Its distance from this cell's last filled level is our DFT code's, with r²SCAN's for PBEsol. A measurement from the Fermi level is higher by that level's height over the edge. Against measurements, this study's HSE06 values (r²SCAN's at metals) were off on average by 0.32 eV (28.4%) in 55 shifts of atoms at interfaces or defects (with the right sign in 50 of the 51 of 0.3 eV or more), 0.33 eV (12.1%) in 16 shifts between layers (with the right sign in 16 of the 16 of 0.3 eV or more) and 0.42 eV (42% of a typical shift of 1 eV) in 38 lines counted from another element's or from a metal's Fermi level. Our marks are 25% with nine right signs in ten for each of the first two groups, and 0.5 eV for the third. By those, the first misses. Without GeO₂'s values, whose miss led us to change Ge's PAW file, the first group was 0.29 eV (26.6%) off, and the first misses. 49 more measured values have no calculated one. A measured peak's assignment to a bonding is itself often inferred, and some were measured on another shell, as Ga's and Ge's 3d. As a test of the frozen core, HSE06's shifts between gas molecules were set against all-electron ΔSCF in PySCF: Al 2p was, on average over 2 shifts, 0.15 eV (12%) off. Each value is one atom's, in one small model, and atoms of one bonding differ by a few tenths of an eV in a glass. The core is frozen but for the hole."], "members": [{"member": "a vacancy of O, with 2 N in place of 2 O beside it (built at O214, O94 and O197), 0.6 Å into the amorphous Al₂O₃ from interface 2: Al177, bonded to the added N, with bonds to three O and one N", "note": "With the defect in charge +2, a neighbouring N has moved into the vacant site; N271 lies 2.0 Å from the site of O94, on which it was put; N272 lies 1.3 Å from the site of O197, on which it was put; 22 bonds beyond the defect's own atoms have formed or broken, so the changes include a rearrangement of the stack; the far atoms' levels scatter by up to 0.22 eV about the model of its charge (22% of a shift of 1 eV), so the correction and line-up that all its values share are less sure.", "HSE06": 0.02, "r²SCAN": 0.02, "PBEsol": 0.04}, {"member": "a vacancy of O, with H and F (built at O214), 0.1 Å into the amorphous Al₂O₃ from interface 2: Al177, bonded to the added F, with bonds to three O and one F", "note": "With the defect in charge +2, 17 bonds beyond the defect's own atoms have formed or broken, so the changes include a rearrangement of the stack."}, {"member": "a vacancy of O, with S (built at O214), 0.7 Å into the amorphous InGaZnO₄ from interface 2: Al177, 3.0 Å from the defect's centre, with bonds to four O", "note": "With the defect in charge +2, the vacancy has moved or spread from the site that is named; O93 lies 2.5 Å from its own site in the clean stack; S271 lies 2.3 Å from the site of O214, on which it was put; 19 bonds beyond the defect's own atoms have formed or broken, so the changes include a rearrangement of the stack.", "r²SCAN": 0.6}]}, {"quantity": "the change that the defect makes in an atom's O 1s binding energy, in eV, with the defect in charge +2", "methods_and_checks": ["XPS binding energies by ΔSCF in VASP 6.6.1, with plane waves to 420 eV and PAW potentials, in the screened hybrid HSE06, the meta-GGA r²SCAN and the GGA PBEsol, each self-consistent. A binding energy is the total energy with one core electron taken from one atom, less the ground state's, with the atoms held. The valence electrons relax about the hole. The hole is spherical and has no spin, and the other core electrons are frozen, so there are no multiplets, spin–orbit splittings, satellites or widths. The structures were relaxed beforehand in our DFT code's HSE06. The runs have the one k-point (¼, ¼, ¼). The electron leaves the cell, and the hole's periodic images are removed by this study's own solution of Komsa and Pasquarello's model, with the layers' calculated optical permittivities. That leaves a lone hole at its nearest interface, with the thick layer on each side going on for ever, and with any layer of under 8.5 Å between them as it is. No layer has free carriers. The defect has the lowest form that a search found near its site, from starts that were built by rule or proposed by learned potentials. It's named as it was built, and its bonds show what it became. Only a few of the added and near atoms have a hole. Most near ones were picked for a bond to an added atom or for the largest change of their potential in our DFT code, so they aren't typical. Each charge has the spin that a search for lower electronic states found in our DFT code, and keeps it with the hole. Of the charges that stayed at the defect, those given are up to three that HSE06 has lowest as the Fermi level crosses the upper half of the gap of amorphous InGaZnO₄, with the one at its top, and the neutral one of a bare O vacancy. None under −4 was tried, and those over +4 only for some impurities and added protons. The defect's own images are removed by that model too, with static permittivities, and its cell is lined up with the clean stack at the far atoms. Each binding energy is calculated as a difference from the same line in a gas, and put on an absolute scale by the measured O 1s at 539.9 eV in H₂O (as given in Huang, J. Chem. Theory Comput., 20, 7990, 2024). A shift uses no measured value. The valence edge of amorphous InGaZnO₄ is its bulk's, at the layer's middle in the clean stack, in each functional's own bands, and a crystal's includes spin–orbit coupling. Its distance from this cell's last filled level is our DFT code's, with r²SCAN's for PBEsol. A measurement from the Fermi level is higher by that level's height over the edge. Against measurements, this study's HSE06 values (r²SCAN's at metals) were off on average by 0.32 eV (28.4%) in 55 shifts of atoms at interfaces or defects (with the right sign in 50 of the 51 of 0.3 eV or more), 0.33 eV (12.1%) in 16 shifts between layers (with the right sign in 16 of the 16 of 0.3 eV or more) and 0.42 eV (42% of a typical shift of 1 eV) in 38 lines counted from another element's or from a metal's Fermi level. Our marks are 25% with nine right signs in ten for each of the first two groups, and 0.5 eV for the third. By those, the first misses. Without GeO₂'s values, whose miss led us to change Ge's PAW file, the first group was 0.29 eV (26.6%) off, and the first misses. 49 more measured values have no calculated one. A measured peak's assignment to a bonding is itself often inferred, and some were measured on another shell, as Ga's and Ge's 3d. Of the shifts in the first two groups, O's 12 were 0.50 eV (32.1%) off. As a test of the frozen core, HSE06's shifts between gas molecules were set against all-electron ΔSCF in PySCF: O 1s was, on average over 15 shifts, 0.02 eV (1%) off. Each value is one atom's, in one small model, and atoms of one bonding differ by a few tenths of an eV in a glass. The core is frozen but for the hole."], "members": [{"member": "a vacancy of O, with 2 N in place of 2 O beside it (built at O214, O94 and O197), 0.6 Å into the amorphous Al₂O₃ from interface 2: O267, 2.7 Å from the defect's centre, with bonds to three Al", "note": "With the defect in charge +2, a neighbouring N has moved into the vacant site; N271 lies 2.0 Å from the site of O94, on which it was put; N272 lies 1.3 Å from the site of O197, on which it was put; 22 bonds beyond the defect's own atoms have formed or broken, so the changes include a rearrangement of the stack; the far atoms' levels scatter by up to 0.22 eV about the model of its charge (22% of a shift of 1 eV), so the correction and line-up that all its values share are less sure."}, {"member": "a vacancy of O, with H and F (built at O214), 0.1 Å into the amorphous Al₂O₃ from interface 2: O93, bonded to the added H, with bonds to one Ga, one H, one In and one Zn", "note": "With the defect in charge +2, 17 bonds beyond the defect's own atoms have formed or broken, so the changes include a rearrangement of the stack."}, {"member": "a vacancy of O, with S (built at O214), 0.7 Å into the amorphous InGaZnO₄ from interface 2: O93, bonded to the added S, with bonds to one Al, one In and one S", "note": "With the defect in charge +2, the vacancy has moved or spread from the site that is named; O93 lies 2.5 Å from its own site in the clean stack; S271 lies 2.3 Å from the site of O214, on which it was put; 19 bonds beyond the defect's own atoms have formed or broken, so the changes include a rearrangement of the stack."}]}, {"quantity": "the change that the defect makes in an atom's In 3d binding energy, in eV, with the defect in charge +2", "methods_and_checks": ["XPS binding energies by ΔSCF in VASP 6.6.1, with plane waves to 420 eV and PAW potentials, in the screened hybrid HSE06, the meta-GGA r²SCAN and the GGA PBEsol, each self-consistent. A binding energy is the total energy with one core electron taken from one atom, less the ground state's, with the atoms held. The valence electrons relax about the hole. The hole is spherical and has no spin, and the other core electrons are frozen, so there are no multiplets, spin–orbit splittings, satellites or widths. The structures were relaxed beforehand in our DFT code's HSE06. The runs have the one k-point (¼, ¼, ¼). The electron leaves the cell, and the hole's periodic images are removed by this study's own solution of Komsa and Pasquarello's model, with the layers' calculated optical permittivities. That leaves a lone hole at its nearest interface, with the thick layer on each side going on for ever, and with any layer of under 8.5 Å between them as it is. No layer has free carriers. The defect has the lowest form that a search found near its site, from starts that were built by rule or proposed by learned potentials. It's named as it was built, and its bonds show what it became. Only a few of the added and near atoms have a hole. Most near ones were picked for a bond to an added atom or for the largest change of their potential in our DFT code, so they aren't typical. Each charge has the spin that a search for lower electronic states found in our DFT code, and keeps it with the hole. Of the charges that stayed at the defect, those given are up to three that HSE06 has lowest as the Fermi level crosses the upper half of the gap of amorphous InGaZnO₄, with the one at its top, and the neutral one of a bare O vacancy. None under −4 was tried, and those over +4 only for some impurities and added protons. The defect's own images are removed by that model too, with static permittivities, and its cell is lined up with the clean stack at the far atoms. Each binding energy is calculated as a difference from the same line in a gas. A shift uses no measured value. The valence edge of amorphous InGaZnO₄ is its bulk's, at the layer's middle in the clean stack, in each functional's own bands, and a crystal's includes spin–orbit coupling. Its distance from this cell's last filled level is our DFT code's, with r²SCAN's for PBEsol. A measurement from the Fermi level is higher by that level's height over the edge. Against measurements, this study's HSE06 values (r²SCAN's at metals) were off on average by 0.32 eV (28.4%) in 55 shifts of atoms at interfaces or defects (with the right sign in 50 of the 51 of 0.3 eV or more), 0.33 eV (12.1%) in 16 shifts between layers (with the right sign in 16 of the 16 of 0.3 eV or more) and 0.42 eV (42% of a typical shift of 1 eV) in 38 lines counted from another element's or from a metal's Fermi level. Our marks are 25% with nine right signs in ten for each of the first two groups, and 0.5 eV for the third. By those, the first misses. Without GeO₂'s values, whose miss led us to change Ge's PAW file, the first group was 0.29 eV (26.6%) off, and the first misses. 49 more measured values have no calculated one. A measured peak's assignment to a bonding is itself often inferred, and some were measured on another shell, as Ga's and Ge's 3d. Of the shifts in the first two groups, In's 2 were 0.20 eV (41%) off, too small. As a test of the frozen core, HSE06's shifts between gas molecules were set against all-electron ΔSCF in PySCF: In 3d was, in one shift, within 0.01 eV (1%). Each value is one atom's, in one small model, and atoms of one bonding differ by a few tenths of an eV in a glass. The core is frozen but for the hole."], "members": [{"member": "a vacancy of O, with H and F (built at O214), 0.1 Å into the amorphous Al₂O₃ from interface 2: In28, bonded to the added F, with bonds to four O and one F", "note": "With the defect in charge +2, 17 bonds beyond the defect's own atoms have formed or broken, so the changes include a rearrangement of the stack."}, {"member": "a vacancy of O, with S (built at O214), 0.7 Å into the amorphous InGaZnO₄ from interface 2: In28, 3.3 Å from the defect's centre, with bonds to five O", "note": "With the defect in charge +2, the vacancy has moved or spread from the site that is named; O93 lies 2.5 Å from its own site in the clean stack; S271 lies 2.3 Å from the site of O214, on which it was put; 19 bonds beyond the defect's own atoms have formed or broken, so the changes include a rearrangement of the stack."}]}]}